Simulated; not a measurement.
{"formula": "ZrTe3", "space_group": "P2_1/m", "property": "surface energy and work function", "of": {"face": "(0 0 1)", "termination": "2 Te, with Zr at 1.69 Å beneath it as cut"}, "method": {"name": "r²SCAN+rVV10 on a slab", "program": "dft", "known_error": "In our r²SCAN tests, work functions were 0.2 eV too low on average and up to 0.7 (37 faces of 16 crystals), and five elements' mean surface energies within 21% of measurement; compounds' are untested."}, "notes": ["The surface stress is rough: in our test on one face of a metal, it went from 0.8 to 1.9 N/m with the mesh and the thickness.", "Layers, chains or molecules can stay where the learned potential left them, with forces under the limit, so the outer atoms' moves are unsure.", "The cut breaks no bond between nearest neighbours.", "The slab is bare and stoichiometric. A learned potential (PET-OMat) chose its cut and starting positions, from which r²SCAN+rVV10 relaxed it. A reconstruction may have been missed, and no other thickness was tried.", "The values leave out spin–orbit coupling."], "caution": "Some of these results are doubtful; see the notes after them.", "values": {"surface_energy_J_per_m2": 0.2, "cleavage_energy_meV_per_A2": 24.4, "work_function_eV": 5.01, "tensile_surface_stress_averaged_over_directions_N_per_m": -0.5, "outer_atoms_move_out_from_slab_middle_A": {"Te": 0.01}}, "structure": {"cell": {"a": 5.902, "b": 3.943, "c": 10.242, "beta": 97.89}, "sites": [["Zr", "2e", 0.2103, 0.25, 0.3332], ["Te", "2e", 0.0707, 0.25, 0.83], ["Te", "2e", 0.5941, 0.25, 0.8365], ["Te", "2e", 0.7364, 0.25, 0.4466]], "relaxed_in": "r²SCAN+rVV10", "starting_structure": "a measured one from the Crystallography Open Database", "slab": {"atoms": 16, "thickness_A": 20.3, "surface_cell": {"a": 3.94, "b": 5.9, "gamma": 90.0}}}, "ground_state": {"method": "r²SCAN+rVV10", "program": "dft", "energy_above_hull_meV_per_atom": 0, "magnetic_order": "none"}, "notes_on_the_results": {"notes": ["The final run, on a finer mesh than the relaxation's, leaves forces of up to 0.12 eV/Å, so the moves are rough."]}, "run_times": {"this_property": ["The learned potential PET-OMat, first guess at the structure, which DFT may not use (8 atoms): 9 s on 4 vCPUs (Intel Xeon).", "The learned potential PET-OMat, screening and relaxations of candidate slabs, 3 runs (at most 112 atoms): from 26 s (1 face) to 4.4 min (14 faces) on 16 vCPUs, summing to 5.4 min.", "r²SCAN+rVV10 relaxation in a fixed cell, 4 runs (cell with vacuum): from 49 s (16 atoms, 70 k-points, 4 steps) to 6.1 min (24 atoms, 30 k-points, 5 steps) on 16 vCPUs, summing to 18 min.", "r²SCAN+rVV10 single point, 7 runs: from 28 s (8 atoms, 980 k-points) to 1.8 min (24 atoms, 70 k-points, cell with vacuum) on 16 vCPUs, summing to 6.8 min.", "Together these used 8.1 vCPU-hours.", "These runs were for 4 cuts of its faces together."]}}